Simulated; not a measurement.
{"formula": "Mg14ZnMnO16", "space_group": "P4/mmm", "property": "electric field gradients and quadrupole couplings", "method": {"name": "r²SCAN+U (U = 1.7 eV on Mn)", "program": "dft", "known_error": "In our tests on 74 crystals, none a known magnet or with a U, 83 quadrupole couplings lay typically 10% from the measured ones, but small ones can be far off, and in four salts with nearly degenerate d orbitals Fe's Mössbauer splittings were mostly 1.6 to 3 times too large."}, "notes": ["The gradients are for atoms at rest. Vzz is the tensor's principal value of largest size. A coupling is the size of eQVzz/h, for the isotope's tabulated quadrupole moment Q (Stone, IAEA, INDC(NDS)-0833, 2021). A site's number counts its element's sites in the structure's order.", "The gradients are those of the magnetic state, whose order, uneven filling of the orbitals or slight distortion can give a site a gradient or an asymmetry that the structure's symmetry forbids. Where it makes a site's atoms differ, the largest is given. An NQR line leaves out the hyperfine field of that order, which would split it.", "The remaining notes are on the crystal's structure and ground state.", "In our tests on oxides of divalent Mn or Ni, the gap in r²SCAN with a U was mostly too narrow, by up to 1.8 eV.", "r²SCAN+U can choose the wrong magnetic order, or give one to a crystal that really has none."], "caution": "Some of these results are doubtful; see the notes after them.", "values": {"sites": {"Mg1": {"Vzz_1e21_V_per_m2": -0.72, "asymmetry": 0.03, "isotope": "25Mg", "quadrupole_coupling_size_MHz": 3.48, "highest_NQR_line_MHz": 1.04}, "Mg2": {"Vzz_1e21_V_per_m2": 0.166, "asymmetry": 0.66, "isotope": "25Mg", "quadrupole_coupling_size_MHz": 0.801, "highest_NQR_line_MHz": 0.224}, "Mg3": {"Vzz_1e21_V_per_m2": -0.034, "asymmetry": 0.13, "isotope": "25Mg", "quadrupole_coupling_size_MHz": 0.165, "highest_NQR_line_MHz": 0.049}, "Mg4": {"Vzz_1e21_V_per_m2": -0.025, "asymmetry": 0.37, "isotope": "25Mg", "quadrupole_coupling_size_MHz": 0.121, "highest_NQR_line_MHz": 0.035}, "Zn": {"Vzz_1e21_V_per_m2": 0.011, "asymmetry": 0.07, "isotope": "67Zn", "quadrupole_coupling_size_MHz": 0.033, "highest_NQR_line_MHz": 0.01}, "Mn": {"Vzz_1e21_V_per_m2": -1.89, "asymmetry": 0.0, "Vzz_axis": "along c (towards a neighbouring O)", "isotope": "55Mn", "quadrupole_coupling_size_MHz": 15.1, "highest_NQR_line_MHz": 4.52}, "O1": {"Vzz_1e21_V_per_m2": 3.55, "asymmetry": 0.0, "isotope": "17O", "quadrupole_coupling_size_MHz": 2.2, "highest_NQR_line_MHz": 0.66}, "O2": {"Vzz_1e21_V_per_m2": 0.99, "asymmetry": 0.0, "isotope": "17O", "quadrupole_coupling_size_MHz": 0.613, "highest_NQR_line_MHz": 0.184}, "O3": {"Vzz_1e21_V_per_m2": 0.32, "asymmetry": 0.5, "isotope": "17O", "quadrupole_coupling_size_MHz": 0.201, "highest_NQR_line_MHz": 0.058}, "O4": {"Vzz_1e21_V_per_m2": 0.111, "asymmetry": 0.9, "isotope": "17O", "quadrupole_coupling_size_MHz": 0.069, "highest_NQR_line_MHz": 0.019}, "O5": {"Vzz_1e21_V_per_m2": 1.62, "asymmetry": 0.13, "isotope": "17O", "quadrupole_coupling_size_MHz": 1.0, "highest_NQR_line_MHz": 0.3}, "O6": {"Vzz_1e21_V_per_m2": 0.24, "asymmetry": 0.67, "isotope": "17O", "quadrupole_coupling_size_MHz": 0.149, "highest_NQR_line_MHz": 0.042}}}, "structure": {"cell": {"a": 8.456, "c": 4.228}, "sites": [["Mg", "2e", 0, 0.5, 0.5], ["Mg", "4k", 0.2488, 0.2488, 0.5], ["Mg", "4l", 0.2497, 0, 0], ["Mg", "4n", 0.2477, 0.5, 0], ["Zn", "1b", 0, 0, 0.5], ["Mn", "1d", 0.5, 0.5, 0.5], ["O", "1a", 0, 0, 0], ["O", "1c", 0.5, 0.5, 0], ["O", "2f", 0, 0.5, 0], ["O", "4j", 0.2499, 0.2499, 0], ["O", "4m", 0.2519, 0, 0.5], ["O", "4o", 0.2427, 0.5, 0.5]], "relaxed_in": "r²SCAN+U (U = 1.7 eV on Mn)", "starting_structure": "a calculated one from the Materials Project"}, "ground_state": {"method": "r²SCAN+U", "program": "dft", "energy_above_hull_meV_per_atom": 13, "magnetic_order": "antiferromagnetic"}, "notes_on_the_results": {"notes": ["By Löwdin's projections, Mn's d orbitals hold 5.32 electrons, and dxy + dx²−y² − (dxz + dyz)/2 − dz² is −0.01, with z along the axis of Vzz. These counts move charge from anions to cations, so they compare only between sites with like neighbours, and to about 0.03 electron. A positive imbalance makes Vzz more positive, but uneven p orbitals, which aren't counted, often outweigh it.", "Where the asymmetry is near 1, Vzz's sign and axis say little."]}, "run_times": {"this_property": ["r²SCAN+U single point with electric field gradients (64 atoms, 90 k-points, spin-polarised): 47 s on 16 vCPUs (AMD EPYC).", "r²SCAN+U single point (64 atoms, 90 k-points, spin-polarised): 76 s on 16 vCPUs (AMD EPYC).", "Together these used 33 vCPU-minutes."]}}